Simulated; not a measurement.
{"formula": "MnSb2H4F16", "space_group": "P-1", "property": "band gap", "method": {"name": "HSE06, without phonons or spin–orbit coupling, but for the values that name the coupling", "program": "dft"}, "notes": ["The least direct gap is taken within one spin.", "Excitations within a partly filled d shell can absorb light far below this gap.", "That is with the moments along c, and is only an estimate, since a magnet's band edges may be other states in the two methods.", "Coordinates of k are in the reciprocal axes of the conventional cell.", "The remaining notes are on the crystal's structure and ground state.", "r²SCAN+U+rVV10 can choose the wrong magnetic order, or give one to a crystal that really has none."], "caution": "The crystal's structure or ground state is in some doubt; see the notes after the results.", "values": {"band_gap_eV": 4.72, "gap_type": "indirect", "valence_top_at": "zone-boundary point k = (0.5, 0, −0.5)", "conduction_bottom_at": "Γ", "least_direct_gap_eV": 4.76, "least_direct_gap_at": "Γ", "band_gap_with_spin_orbit_eV": 4.72, "sizes_of_the_largest_moments_within_atomic_spheres_μB": {"Mn": 4.28}}, "structure": {"cell": {"a": 5.049, "b": 5.874, "c": 9.14, "alpha": 89.61, "beta": 91.03, "gamma": 91.38}, "sites": [["Mn", "1a", 0, 0, 0], ["Sb", "2i", 0.4814, 0.7346, 0.7381], ["H", "2i", 0.061, 0.7416, 0.2426], ["H", "2i", 0.0243, 0.748, 0.4625], ["F", "2i", 0.087, 0.2511, 0.6229], ["F", "2i", 0.1416, 0.7524, 0.146], ["F", "2i", 0.1695, 0.7434, 0.6185], ["F", "2i", 0.2174, 0.2452, 0.1275], ["F", "2i", 0.3269, 0.9657, 0.8599], ["F", "2i", 0.321, 0.5196, 0.8614], ["F", "2i", 0.3556, 0.4887, 0.3704], ["F", "2i", 0.3594, 0.0305, 0.37]], "relaxed_in": "r²SCAN+U+rVV10 (U = 1.7 eV on Mn)", "starting_structure": "a guess, made by putting other elements into another crystal's structure, and relaxing or resizing it with learned potentials"}, "ground_state": {"method": "r²SCAN+U+rVV10", "program": "dft", "energy_above_hull_meV_per_atom": 0, "band_gap_eV": 3.53, "band_gap_with_spin_orbit_eV": 3.53, "magnetic_order": "ferromagnetic", "kind_of_order_is_decided_in_this_method": false}, "notes_on_the_results": {"notes": ["Both edges belong to the majority spin.", "Spin–orbit coupling doesn't change the gap in r²SCAN+U+rVV10 on this structure, and so is taken not to change HSE06's.", "The remaining notes are on the crystal's structure and ground state.", "The magnetic order is undecided, since the lowest states are too close to rank with confidence.", "The gap depends on the order: in r²SCAN+U+rVV10 and on the same k-points, another state, with opposed spins and no net moment, has a gap that is 0.06 eV wider."], "on_the_method": {"known_error": "We have no test on such salts of divalent manganese, and in our tests on ten ionic halides without moments, to which it gave 4 to 6 eV, HSE06 was 1.1 to 2.6 eV narrower than the measured band gap."}}, "run_times": {"this_property": ["HSE06 single point with band energies (23 atoms, 24 k-points, bands at 4 k-points, spin-polarised): 46 s on 16 vCPUs (Intel Xeon)."]}}